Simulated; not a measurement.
{"formula": "Sc5Sn4", "space_group": "P6_3/mcm", "property": "electric field gradients and quadrupole couplings", "method": {"name": "r²SCAN", "program": "dft", "known_error": "In our tests on 74 crystals, none a known magnet or with a U, 83 quadrupole couplings lay typically 10% from the measured ones, but small ones can be far off, and in four salts with nearly degenerate d orbitals Fe's Mössbauer splittings were mostly 1.6 to 3 times too large."}, "notes": ["The gradients are for atoms at rest. Vzz is the tensor's principal value of largest size. A coupling is the size of eQVzz/h, for the isotope's tabulated quadrupole moment Q (Stone, IAEA, INDC(NDS)-0833, 2021). A site's number counts its element's sites in the structure's order.", "Spin–orbit coupling is left out, which can move the gradients at and beside Sn. In our tests it moved some heavy elements' by next to nothing, and Bi's in Bi₂Se₃ by over half.", "The gradients are those of the magnetic state, whose order, uneven filling of the orbitals or slight distortion can give a site a gradient or an asymmetry that the structure's symmetry forbids. Where it makes a site's atoms differ, the largest is given. An NQR line leaves out the hyperfine field of that order, which would split it."], "caution": "Some of these results are doubtful; see the notes after them.", "structure": {"cell": {"a": 8.816, "c": 6.163}, "sites": [["Sc", "4d", "1/3", "2/3", 0], ["Sc", "6g", 0.2715, 0, 0.25], ["Sn", "2b", 0, 0, 0], ["Sn", "6g", 0.6106, 0, 0.25]], "relaxed_in": "r²SCAN", "starting_structure": "a calculated one from the Open Quantum Materials Database"}, "values": {"sites": {"Sc1": {"Vzz_1e21_V_per_m2": -0.92, "asymmetry": 0.0, "Vzz_axis": "along c (towards a neighbouring Sc)", "isotope": "45Sc", "quadrupole_coupling_size_MHz": 4.91, "highest_NQR_line_MHz": 1.05}, "Sc2": {"Vzz_1e21_V_per_m2": -1.77, "asymmetry": 0.06, "Vzz_axis": "at right angles to c (towards a neighbouring Sn)", "isotope": "45Sc", "quadrupole_coupling_size_MHz": 9.44, "highest_NQR_line_MHz": 2.02}, "Sn1": {"Vzz_1e21_V_per_m2": 17.9, "asymmetry": 0.0}, "Sn2": {"Vzz_1e21_V_per_m2": 8.91, "asymmetry": 0.54}}}, "ground_state": {"method": "r²SCAN", "program": "dft", "energy_above_hull_meV_per_atom": 42, "magnetic_order": "antiferromagnetic"}, "notes_on_the_results": {"notes": ["At Sn1 and Sn2, a coarser mesh of k-points may change the gradient by up to a quarter, or by 0.04 × 10²¹ V/m² where it is small.", "The remaining notes are on the crystal's structure and ground state.", "Another structure of this formula, one built by analogy with a form of Y₅Sn₄, in space group Pnma, lies 39 meV per atom below the crystal.", "DFT often gives a metal weak moments that the real one lacks, so this one's may not be real."]}, "run_times": {"this_property": ["r²SCAN single point with electric field gradients, 2 runs (18 atoms, spin-polarised): 2.6 min (288 k-points) and 4.4 min (704 k-points) on 16 vCPUs (Intel Xeon)."]}}